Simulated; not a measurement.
{"formula": "KLi2NpBr6", "space_group": "R3", "property": "orbital make-up of the electronic states", "method": {"name": "r²SCAN+U (U = 1 eV on Np), with Löwdin's projections of the states", "program": "dft", "known_error": "We haven't tested it with a U on an f shell, and without a U another choice of orbitals often changes a share by 10 to 60% of itself, and typically moves a centre by 0.1 eV, or by 0.3 for an early metal's d and 0.7 for a metal's p."}, "notes": ["The DFT code projects the states on free atoms' orbitals, made orthogonal by Löwdin's method, and our own script averages over energy, so counts and shares are approximate.", "A shell's centre is the mean energy of the middle 80% of its filled states, over all its element's atoms, and its marks are the means around their 10% and 90% points. Its count includes its share of the bonds, so a formally empty shell has one too.", "Energies are from the valence-band top, and states are counted down to −12 eV, or −17 for K 3p, Np 6d and Br 4p. A shell may have gaps between its marks, so its centre is a mean and needn't be a level. Weight in a distant band can pull a mark far out, and the centre too.", "The U lowers the filled states of the shell that it acts on and raises the empty ones, so these figures depend on its size.", "In reality the 5f states of Np are much changed by spin–orbit coupling and by correlation, which are left out, so their figures are only a rough guide.", "The shares of the highest filled and the lowest empty state are means over any states that are degenerate with them. Those within 0.3 eV can differ, since a flatter band nearby can outweigh that state.", "The rest of the states lies in shells that aren't named, such as most elements' outer s, or in no orbital, as between the atoms. Most metals' empty p shells aren't projected on, so their neighbours' counts and shares take in part of that weight.", "The d shell of Np is wide enough to take in part of the neighbours' states, so its weight in the filled states can be too high.", "These states are calculated without spin–orbit coupling, which would split Br 4p.", "The remaining notes are on the crystal's structure and ground state.", "The ground state's moments on neptunium are the spins alone, without the orbital moments that spin–orbit coupling brings. The real moments on neptunium, and their order, may be quite different, or they may vanish.", "r²SCAN+U can choose the wrong magnetic order, or give one to a crystal that really has none."], "caution": "The crystal's structure or ground state is in some doubt; see the notes after the results.", "values": {"filled_shells": {"K 3p": {"electrons_per_atom": 6.0, "centre_eV": -12.88, "lower_mark_eV": -13.0, "upper_mark_eV": -12.8}, "Np 6d": {"electrons_per_atom": 1.7, "centre_eV": null, "lower_mark_eV": null, "upper_mark_eV": -2.0}, "Np 5f": {"electrons_per_atom": 4.2, "centre_eV": -0.29, "lower_mark_eV": -1.7, "upper_mark_eV": 0.0}, "Br 4p": {"electrons_per_atom": 5.5, "centre_eV": -2.3, "lower_mark_eV": -3.4, "upper_mark_eV": -1.5}}, "shares_within_0.3_eV_of_the_valence_band_top_percent": {"Np 5f": 88, "Br 4p": 12, "the rest": 1}, "shares_within_0.3_eV_of_the_conduction_band_bottom_percent": {"Np 5f": 95, "Br 4p": 2, "Np 6d": 1, "the rest": 1}, "shares_of_the_highest_filled_state_percent": {"Np 5f": 81, "Br 4p": 18, "the rest": 1}, "shares_of_the_lowest_empty_state_percent": {"Np 5f": 97, "Br 4p": 1, "Np 6d": 1, "the rest": 1}, "other_spins_edge_below_the_valence_band_top_eV": 1.3, "other_spins_edge_above_the_conduction_band_bottom_eV": 0.8, "top_and_bottom_have_opposite_spins": false}, "structure": {"cell": {"a": 7.309, "c": 19.788}, "sites": [["K", "3a", 0, 0, 0], ["Li", "3a", 0, 0, 0.2108], ["Li", "3a", 0, 0, 0.7147], ["Np", "3a", 0, 0, 0.5179], ["Br", "9b", 0.0006, 0.3596, 0.4534], ["Br", "9b", 0.084, 0.7437, 0.284]], "relaxed_in": "r²SCAN+U (U = 1 eV on Np)", "starting_structure": "a calculated one from the Alexandria database"}, "ground_state": {"method": "r²SCAN+U", "program": "dft", "energy_above_hull_meV_per_atom": 49, "magnetic_order": "ferromagnetic", "kind_of_order_is_decided_in_this_method": false}, "notes_on_the_results": {"notes": ["Part of Np 6d lies far down, among the s bands, which pull its lower mark down to −14.5 eV, and can pull its centre too, which comes out at −4.38 eV, so neither is given as a value.", "The highest energy at which K 3p holds most of the states is −12.84 eV, and the next band begins 8.95 eV above that.", "The remaining notes are on the crystal's structure and ground state.", "The magnetic order is undecided, since the lowest states are too close to rank with confidence. The spins lie 7.3 Å or more apart and hardly couple, so they would be paramagnetic at all but the lowest temperatures.", "The electrons with a U may settle in several states, and this is the lowest that a search found in this cell."]}, "run_times": {"this_property": ["r²SCAN+U single point with density of states (10 atoms, 4×4×4 k-mesh, 9×9×9 k-mesh for the density of states, spin-polarised): 78 s on 16 vCPUs (Intel Xeon)."]}}